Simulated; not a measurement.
{"formula": "Tm2Te4O11", "space_group": "C2/c", "property": "effective masses", "method": {"name": "r²SCAN without spin–orbit coupling or phonons, as the bare bands' conductivity masses, averaged over each edge's carriers at 300 K", "program": "Our DFT code and BoltzTraP2 26.3.1", "known_error": "We have no test with 4f electrons in the core, and in our tests against HSE06 with spin–orbit coupling, r²SCAN's mean masses were 8% off for the electrons of 12 semiconductors and 13% off for the holes of nine, which were mostly too light."}, "notes": ["A carrier's mass is the harmonic mean over directions.", "The distance to the next band is the least at one k-point, among the states within 0.1 eV of the edge.", "Spin–orbit coupling on its heavy atoms can change the masses markedly.", "Real 4f levels, which are left out, can lie within the gap, and then take the place of a band edge.", "Coordinates of k are in the reciprocal axes of the conventional cell.", "The remaining notes are on the crystal's structure and ground state.", "Tm is calculated as trivalent, with its 4f electrons held in the core, so their moment and levels are left out. Its PAW file is pslibrary's, regenerated with an added f projector that was set by agreement with VASP.", "Tm's empty 4f level may really lie below the conduction band, and narrow the gap.", "The gap in r²SCAN is usually too narrow, unless a real 4f level lies inside it.", "The ground state's values with spin–orbit coupling are our DFT code's without it, plus the changes that VASP finds in r²SCAN, since our DFT code can't add it with our PAW files that hold 4f electrons in the core."], "values": {"electron_mass_mₑ": 2.4, "electron_masses_by_direction_mₑ": {"along b": 2.0, "at 3° from c": 2.0, "at 3° from the normal to the bc plane": 3.8}, "electron_density_of_states_mass_mₑ": 5.7, "effective_density_of_conduction_states_at_300_K_per_cm3": 3.4e+20, "conduction_bottom_at": "near k = (1, 0.4, 0)", "distance_to_the_next_conduction_band_eV": 0.0, "hole_mass_mₑ": 2.5, "hole_masses_by_direction_mₑ": {"at 3° from c": 1.1, "along b": 6.8, "at 3° from the normal to the bc plane": 7.0}, "hole_density_of_states_mass_mₑ": 3.0, "effective_density_of_valence_states_at_300_K_per_cm3": 1.3e+20, "valence_top_at": "Γ", "distance_to_the_next_valence_band_eV": 0.11}, "structure": {"cell": {"a": 12.281, "b": 5.074, "c": 16.025, "beta": 105.75}, "sites": [["Tm", "8f", 0.1188, 0.2491, 0.0361], ["Te", "8f", 0.1217, 0.2193, 0.6974], ["Te", "8f", 0.1278, 0.2187, 0.3751], ["O", "4e", 0, 0.6511, 0.25], ["O", "8f", 0.0234, 0.0777, 0.5937], ["O", "8f", 0.0698, 0.3944, 0.4563], ["O", "8f", 0.1467, 0.4419, 0.1653], ["O", "8f", 0.208, 0.0479, 0.9477], ["O", "8f", 0.246, 0.0618, 0.6254]], "relaxed_in": "r²SCAN", "starting_structure": "a measured one from the Crystallography Open Database"}, "ground_state": {"method": "r²SCAN", "program": "our DFT code", "energy_above_hull_meV_per_atom": 0, "magnetic_order_without_4f_moments": "none"}, "run_times": {"this_property": ["Our DFT code, r²SCAN single point with band energies, 6 runs (34 atoms, 25 k-points): from 19 s (bands at 39 k-points) to 1.7 min (bands at 320 k-points) on 16 vCPUs (AMD EPYC), summing to 6.3 min.", "BoltzTraP2, band interpolation and Boltzmann transport (34 atoms, 9 bands, 631 irreducible k-points): 20 s on 4 vCPUs (AMD EPYC).", "Together these used 1.7 vCPU-hours."]}}